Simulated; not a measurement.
{"formula": "CaMgSi2O6", "space_group": "C2/c", "property": "point defect", "of": {"defect": "interstitial H"}, "method": {"name": "HSE06 supercell at one k-point, with the atoms held where r²SCAN left them after a search in PBEsol, and corrected for its size", "program": "VASP 6.6.1, with our DFT code for the band gap and the permittivities, and pydefect 0.10.1 for the correction", "known_error": "Hydrogen's levels were 0.09 eV from measured ones on average in eight semiconductors, though in wide gaps it came out deep where a shallow state is also seen."}, "notes": ["Charges from +1 to −1 were calculated, in a supercell of 60 atoms whose images lie 9.6 Å apart. There, at one mean-value k-point, away from Γ, VASP relaxed eleven defect structures with PBEsol, and then, with r²SCAN, the best at each charge that the defect held. A relaxation stops, often at its first step in the second functional, once it is predicted to gain under 4 meV more in the first or 8 meV in the second, and that gain is counted. One that runs out of steps may have up to 50 meV left. The size correction (after Kumagai and Oba) uses a static permittivity of 6.0 to 7.0 by axis.", "Only its likeliest places were calculated, so a lower one may have been missed. Only the nearest neighbours are listed, so longer bonds may be left out.", "The remaining notes are on the crystal's structure and ground state.", "The gap in r²SCAN is typically 20 to 30% too narrow, by our tests."], "caution": "Some of these results are doubtful; see the notes after them.", "values": {"host_band_gap_eV": 6.5, "stable_charges": [1, -1], "transition_levels": [{"charges": "+1/-1", "above_valence_band_eV": 4.04, "below_conduction_band_eV": 2.46}]}, "structure": {"cell": {"a": 10.012, "b": 9.699, "c": 5.505, "beta": 110.84}, "sites": [["Ca", "4e", 0, 0.107, 0.25], ["Mg", "4e", 0, 0.7601, 0.25], ["Si", "8f", 0.1996, 0.417, 0.1987], ["O", "8f", 0.1143, 0.2751, 0.1114], ["O", "8f", 0.1272, 0.096, 0.6861], ["O", "8f", 0.1547, 0.4882, 0.4315]], "relaxed_in": "r²SCAN", "starting_structure": "a calculated one from the Materials Project"}, "ground_state": {"method": "r²SCAN", "program": "our DFT code", "energy_above_hull_meV_per_atom": 80, "magnetic_order": "none"}, "notes_on_the_results": {"notes": ["VASP then ran HSE06 on three of the defect's structures and on the perfect cell, with the atoms held. Those are the states that were stable in r²SCAN or might become so, and the hybrid hasn't tested any other charge. The valence-band top is the perfect cell's highest level, moved by r²SCAN's step from its k-point to the true top, and the gap of 6.5 eV is HSE06's by our DFT code.", "As the Fermi level rises through the gap, the defect's charge goes from +1 to −1. (+1/−1) lies 4.04 eV above the valence-band top and 2.46 eV below the conduction-band bottom. It takes more than one electron at once (negative U), and there the charge 0 lies 1.34 eV higher.", "Counting from the valence-band top, the study from r²SCAN's energies, in the same gap, has (+1/−1) at 3.94 eV.", "At a charge of +1, it has 2 O at 1.13 to 1.37 Å. At a charge of −1, it has 1 Si at 1.52 Å, and 2 O atoms have moved 0.7 to 0.8 Å away from it.", "HSE06 often makes so wide a gap too narrow, by a few tenths of an eV or, in the widest, by over 2 eV, so levels may lie further from one edge or both than is given, and one just inside the true gap may be missed.", "The remaining notes are on the crystal's structure and ground state.", "The crystal lies 80 meV per atom above another structure of this formula, a measured one (COD 1000007) in space group C2/c too but with its atoms arranged differently."]}, "run_times": {"this_property": ["Our DFT code, r²SCAN single point (20 atoms, 36 k-points): 12 s on 4 vCPUs (AMD EPYC).", "Our DFT code, HSE06 single point with band energies (20 atoms, 24 k-points, bands at 1 k-point): 49 s on 16 vCPUs (AMD EPYC).", "Our DFT code, r²SCAN single point with band energies (20 atoms, 75 k-points, bands at 4 k-points): 17 s on 4 vCPUs (AMD EPYC).", "Our DFT code, r²SCAN DFPT Γ-point phonons, permittivity and Born charges with their ground state (20 atoms, 36 k-points, further k-points of its own for the field's response): 26 s on 16 vCPUs (AMD EPYC).", "pydefect, finite-size charge corrections, 13 runs: 2 to 3 s each on 4 vCPUs (AMD EPYC), summing to 35 s.", "Its runs, timed or not, include those on the perfect crystal, and the semilocal search for the defect's structures."]}}